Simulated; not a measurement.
{"formula": "KTl2SbBr6", "space_group": "R3", "property": "refractive index and optical absorption", "method": {"name": "r²SCAN+rVV10 by independent particles, moved to HSE06's gap, without excitons, local fields, phonons or spin–orbit coupling", "program": "dft", "known_error": "In our tests on 54 crystals with direct gaps over 1.2 eV, it missed the refractive index measured below the gap by 3% on average, while Abbe numbers were about a quarter too high, and absorption near the edge was often only half the measured."}, "notes": ["If p, d or f levels of Tl and Sb form a band edge, spin–orbit coupling mixes them, which can brighten a weak or forbidden transition, though not one that parity forbids, and can shrink the spread between polarisations.", "The onsets share the error of HSE06's gap. In our tests on ten halides of Tl or Pb, HSE06 without spin–orbit coupling missed the measured gap by 0.3 eV on average, either way.", "In our tests on five halides of Tl or Pb, HSE06's gap with the coupling was 0.4 to 1.0 eV narrower than the measured one.", "Coordinates of k are in the reciprocal axes of the conventional cell.", "The remaining notes are on the crystal's structure and ground state.", "Without spin–orbit coupling, the gap in r²SCAN+rVV10 of a halide of Tl or Pb is typically about 10% too narrow.", "With spin–orbit coupling a gap in r²SCAN+rVV10 is usually too narrow, so it needn't be nearer the real one than the gap without."], "caution": "Some of these results are doubtful; see the notes after them.", "structure": {"cell": {"a": 8.205, "c": 18.648}, "sites": [["K", "3a", 0, 0, 0], ["Tl", "3a", 0, 0, 0.224], ["Tl", "3a", 0, 0, 0.7414], ["Sb", "3a", 0, 0, 0.5139], ["Br", "9b", 0.0226, 0.7445, 0.6058], ["Br", "9b", 0.0713, 0.3459, 0.1019]], "relaxed_in": "r²SCAN+rVV10", "starting_structure": "a calculated one from the Alexandria database"}, "values": {"refractive_index_at_long_wavelengths": 2.09, "electronic_permittivity": 4.37, "refractive_index_at_589_nm": 2.2, "refractive_index_at_589_nm_by_polarisation": {"across c": 2.22, "along c": 2.18}, "birefringence_at_long_wavelengths": 0.039, "birefringence_at_589_nm": 0.041, "abbe_number": 12, "onset_of_direct_absorption_at_1_per_μm_eV": 3.52, "onset_above_band_gap_eV": 0.02, "onset_of_direct_absorption_at_10_per_μm_eV": 3.76, "direct_absorption_at_589_nm_per_μm": 0, "efficiency_of_an_ideal_solar_cell_0.5_μm_thick_by_direct_absorption_percent": 1.2}, "ground_state": {"method": "r²SCAN+rVV10", "program": "dft", "energy_above_hull_meV_per_atom": 51, "magnetic_order": "none"}, "notes_on_the_results": {"notes": ["Every transition is moved up by 0.46 eV, which makes the least direct gap 3.50 eV, as in HSE06. That is also its band gap.", "The transition across r²SCAN+rVV10's least direct gap, at the zone-boundary point k = (0, 0, 1.5), is weak: its Kane energy 2|p|²/m is 0.82 eV, as a mean over polarisations (0.00 across c and 2.5 along c). The first transition at that point whose mean Kane energy is 1 eV or more lies 0.66 eV higher.", "Some polarisation reaches 1 per μm at 3.50 eV, and at 3.70 eV all of them do, a spread of 0.20 eV. By axis, it is first reached at 3.70 eV across c and 3.50 eV along c.", "Up to 10 eV, the mean ε₂, smoothed by 0.1 eV, has peaks of 5.4 at 4.2 eV and 9.2 at 5.8 eV.", "Spin–orbit coupling, which is left out, narrows the least direct gap by 0.19 eV, and may move the onsets by as much.", "The remaining notes are on the crystal's structure and ground state.", "The crystal's relaxation moved far from the starting structure."]}, "run_times": {"this_property": ["HSE06 single point with band energies (10 atoms, 16 k-points, bands at 4 k-points): 21 s on 16 vCPUs (Intel Xeon).", "r²SCAN+rVV10 single point with independent-particle optics (10 atoms, 4×4×4 k-mesh, 108 bands, k·p interpolation between the k-points): 32 s on 4 vCPUs (AMD EPYC).", "r²SCAN+rVV10 single point with independent-particle optics (10 atoms, 4×4×4 k-mesh, 1 k-point for the optics, 25 empty bands): 24 s on 4 vCPUs (AMD EPYC).", "Together these used 9.3 vCPU-minutes."]}}